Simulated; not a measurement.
{"title": "A matched pair for the selective deposition of HfO₂: HfCp(NMe₂)₃, with BuNH₂ as the inhibitor, on Cu(111) and on SiO₂", "precursor": "HfCp(NMe₂)₃ [(cyclopentadienyl)tris(dimethylamido)hafnium]", "inhibitor": "BuNH₂ [butylamine]", "co-reactant": "H₂O [water]", "series": ["Selective deposition: HfCp(NMe₂)₃ [(cyclopentadienyl)tris(dimethylamido)hafnium], after each inhibitor, on two surfaces. The first is bare Cu(111), and the second is amorphous SiO₂ with 4.1 OH per nm²"], "method": "Plane-wave PAW DFT, on periodic slabs. Learned potentials quenched any glass and proposed the poses and paths, and r²SCAN+rVV10 refined the lowest, so it gives the structures, bond lengths and charges. The other functionals' energies are single points on those structures, with hybrids only where the slab has a gap. A lower pose or path may exist, and only a few sorts of first reaction were searched. On a layer those were up to three sorts at what is left of the surface, and one attack on the inhibitor.", "known_errors": "Such calculations failed our test of whether they predict a measured selectivity. A kinetic rule, which we fixed beforehand, turned their energies into a call of growth on one surface, on the other, or with no selectivity. It was right for 22 of 50 published cases (44%), where always saying “no selectivity” is right for 25. Of the 25 selective cases it got 6 and had 3 backwards, and it called 9 of the other 25 selective. Where all the functionals agreed it was right for 19 of 38. On 24 further cases it got 11, as does that same guess. This tests the slabs, the energies and that rule together, and says nothing of any one energy's accuracy. The simpler comparisons of rates that are given here weren't tested themselves, and neither they nor the methods' agreement should be read as a forecast of whether or where a film grows. Each surface is one small, ideal patch, which is taken to stay as it is. A rate is that of the most reactive site that was found, however scarce, so a face with few such sites can seem as reactive as one with many. Steps, grain boundaries, dirt, later reactions, the precursor's decomposition in the gas and the growth of nuclei are left out, so a ratio of first steps' rates isn't a film's selectivity. This method's transition states missed our check against measurements: r²SCAN+rVV10 put 18 of 19, mostly of small molecules on silicon and metals, lower against the gas than experiments do, and was off by 0.38 eV on average (76% of their mean size, or 3.7 decades in a rate at 250 °C), and rev-vdW-DF2 by 0.30 eV (59%). A second check judged r²SCAN+rVV10's mean errors by pass marks that we fixed beforehand. Its measurements are mostly of small molecules, and its desorptions mostly of weakly bound ones, near 200 K. The 55 free-energy barriers to desorption from metals were 22% off, mostly too high, which passes, but is no better than guessing one value for all (rev-vdW-DF2 was 30% off, mostly too low, and misses). Without Au and Ag r²SCAN+rVV10's error is 32%, which would miss. The 31 on bare oxides and graphite were 18% off, which passes (rev-vdW-DF2 was 29% off, and misses). The 20 prefactors of desorption were 1.5 decades off, mostly too high, which only just passes, but is no better than guessing one value for all. The 16 free-energy barriers to a first reaction on metals were 26% off, mostly too low, which misses (rev-vdW-DF2 was 26% off, mostly too low, and misses). The 14 free-energy barriers to a layer's decomposition on metals were 51% off, mostly too high, which misses, and is no better than guessing one value for all (rev-vdW-DF2 was 50% off, and misses). The worst was four times too high, in a perfect layer that left its fragments no free site, and 3 more layers gave no value. The 10 chances that a precursor reacts at a collision were 4.2 decades off, too high in 8, which misses, and is no better than guessing one value for all (rev-vdW-DF2 was 4.0 decades off, too high in 8, and misses). About half of those references are our estimates from the dose that saturates a face, whereas the calculation is for its best site. The 12 chances that H₂ or CH₄ reacts at a collision with a metal were 1.6 decades off, too high in 12, which passes (rev-vdW-DF2 was 1.0 decades off, too high in 10, and passes). The 43 full layers' densities were 27% off, which misses. On metals the outcome was right for 42 of 43 molecules that react on heating, and 18 of 27 that leave whole, which misses. Another 5 of its slowest cases hadn't ended. No rate was checked for a precursor of Mo, Ru or Hf, on a native oxide, or for any precursor on a layer. The SiO₂ slab isn't in its lowest form. The values here count from the slab as it was prepared, unless they say otherwise.", "definitions": "Energies are electronic ones, in eV, with no zero-point term. A binding energy, a top and a reaction energy count from the surface and the molecule apart, and are negative where they lie lower. A reaction's top is its highest saddle, or what stands in for one, and its products may lie higher still. Its barrier is that top above the whole molecule's bound state, as it's given. No barrier was searched between that state and the gas or a path's start, so the desorption barrier is taken as the binding's size. A reaction's values are those of the site where its path was followed, and its product may lie lower at another. A table of the fastest reaction's rates takes each method's own fastest at each temperature. But on a layer each reaction's way in from the gas was followed too, and gives the top where it's the harder step. A layer's loss counts from the intact layer, with any co-reactant apart. It's that of one of the better-held molecules, so a weaker one may go sooner, and the last ones later. A method that has no value for it is given r²SCAN+rVV10's in the fates. Those and the uptakes are a freshly dosed layer's, before any co-reactant. A star marks what is bound to the surface, and ·H a molecule or ligand that has taken up a hydrogen.", "rates": {"about": "Rates are by transition-state theory, from each named method's energies on r²SCAN+rVV10's structures, with a value for each temperature. The spread is the range of the methods' logarithms. rev-vdW-DF2 and optB88-vdW are close kin, so their agreement shows little. Gases are ideal, with their translation, rigid rotation, symmetry number and spin. Calculated vibrations are r²SCAN+rVV10's harmonic ones, of the whole molecule and of the surface's light atoms that it engages. A small imaginary one counts as real, and any under 50 cm⁻¹ is raised to that. Estimated vibrations come from a rule of ours, which turns a gas's rigid motions into soft vibrations and is fitted to calculated ones, so their prefactors are only typical ones. On 919 calculated states, most of them outside that fit, it misses the free energy's thermal part by 12% on average (about 13-fold in a rate at 280 °C), and by far more with bulky ligands, so it's shifted to match a like calculated state where there is one. For a bulky precursor that is bonded or reacting on an insulator's layer, that shift instead comes from fits of ours to how tightly its structure is held, made on about 4,000 calculated states. With each face left out in turn, they miss those states' thermal part by 5% on average (about threefold in a rate at 250 °C). They're less sure in the most crowded states, and at a top that is no saddle. On a conductor's layer the same fits are used, and are less sure, since they were made on insulators. They're corrected there by half of their mean miss on the clean face, for that precursor or else for others. Every site is taken to cover 0.2 nm², to match the calculated one, to ignore its neighbours and to trap each molecule that strikes it while it's empty. Desorption follows from that by detailed balance. “At once” marks a constant over kT/h, about 10¹³ s⁻¹, where this theory fails and no spread is given. A reaction's rate is how fast an unreacted site is converted for good, if that were its only reaction. A product can fall back until its by-product leaves, or until a further step uses it up, which is assumed to take a second. Only the time that a site spends unreacted is counted, so a rate can exceed that step's. A layer's group that leaves as a molecule counts as lost only once it's in the gas. An H atom that splits off an arriving molecule on a metal is assumed not to return. The rate includes the wait for a molecule, so it can't exceed the collisions, and methods that all reach that limit may still differ on the barrier. Tunnelling, other conformers and a weakly bound molecule's free gliding are left out, so the spread isn't the whole error. These are single steps on an ideal face, and not rates of growth.", "celsius": [150, 250, 350], "pressures_Pa": {"precursor": 10, "inhibitor": 100, "co-reactant": 100}}, "surfaces": {"Cu(111)": {"is": "bare Cu(111)", "work_function_eV": {"r²SCAN+rVV10": 4.93}}, "SiO₂": {"is": "amorphous SiO₂ with 4.1 OH per nm²", "note": "This is one patch of 1.5 nm² of one glass, whose sites differ from each other and from other patches'. It has strained small rings, and hollows about 5 Å deep.", "slab's_band_edges_from_the_vacuum_eV": {"r²SCAN+rVV10": {"highest_filled": -8.15, "lowest_empty": -1.93}, "HSE06-D3(BJ)": {"highest_filled": -9.09, "lowest_empty": -1.75}}}}, "precursor_on_the_clean_surfaces": {"Cu(111)": {"cell": "0.88 nm², 64 atoms before the gas, 4×4 k-points and 510 eV", "doubts": ["Some of these results are doubtful; see the notes after them."], "whole_molecule": {"held_by": "3 bonds between its N and the face's Cu and 3 bonds between its Hf and the face's Cu", "shortest_distances_Å": {"its N to the face's Cu": 2.24, "its Hf to the face's Cu": 3.09}, "its_most_stretched_bond": "Hf–N, by 4%", "bader_charge_of_the_bound_molecule_e": 0.0, "binding_energy_eV": {"r²SCAN+rVV10": -1.37, "rev-vdW-DF2": -0.8, "optB88-vdW": -1.01, "spread": "0.57 eV (42%)"}, "vibrations": "calculated", "desorption": {"log10_prefactor_per_second_at_250_C": 21.4, "log10_rate_constant_per_second": {"r²SCAN+rVV10": [5.9, 8.9, 10.8], "rev-vdW-DF2": [12.6, "at once", "at once"], "optB88-vdW": [10.1, 12.3, "at once"], "spread": [6.7, null, null]}}}, "fastest_reaction_by_r²SCAN+rVV10_at_250_C": {"equation": "HfCp(NMe₂)₃ → C₁₁H₂₂HfN₃* + H*, by C–H scission", "doubts": ["Some of these results are doubtful; see the notes after them."], "sort": "scission of one of its C–H bonds", "lengths_at_its_top_Å": {"C–H, parting": 1.83}, "bader_charge_of_the_gas's_atoms_at_its_end_e": 0.03, "reaction_energy_eV": {"r²SCAN+rVV10": -0.87, "rev-vdW-DF2": -0.5, "optB88-vdW": -0.7, "spread": "0.37 eV (43%)"}, "vibrations": "calculated", "log10_prefactor_per_second_at_250_C": 15.0, "notes_on_the_results": {"doubts": ["By r²SCAN+rVV10 at 250 °C its H could return within a second, so its rate holds only if that H is carried off."]}}, "other_reactions": [{"equation": "HfCp(NMe₂)₃ → Hf(C₅H₅)(NMe₂)₂* + NMe₂*", "doubts": ["Some of these results are doubtful; see the notes after them."], "r²SCAN+rVV10": {"reaction_energy_eV": -1.3}, "notes_on_the_results": {"doubts": ["At 250 °C its product mostly falls back.", "On its path the molecule comes near its periodic image, so the values include that contact."]}}, {"equation": "HfCp(NMe₂)₃ → Hf(NMe₂)₃* + C₅H₅*", "doubts": ["Some of these results are doubtful; see the notes after them."], "r²SCAN+rVV10": {"reaction_energy_eV": -1.75}, "notes_on_the_results": {"doubts": ["Another proposed path, which might be lower, came to nothing in DFT.", "On its path the molecule comes near its periodic image, so the values include that contact.", "Its reaction energy is that of a lower form of the product, to which no way was calculated."]}}], "notes_on_the_results": {"doubts": ["The bound molecule comes within 2.3 Å of its periodic image, so its energy includes that contact."]}}, "SiO₂": {"cell": "1.45 nm², 101 atoms before the gas, 1×1 k-points and 540 eV", "doubts": ["Some of these results are doubtful; see the notes after them."], "whole_molecule": {"held_by": "1 hydrogen bond between its N and the face's H", "shortest_distances_Å": {"its N to the face's H": 1.6}, "its_most_stretched_bond": "Hf–N, by 5%", "bader_charge_of_the_bound_molecule_e": 0.15, "binding_energy_eV": {"r²SCAN+rVV10": -1.3, "rev-vdW-DF2": -1.15, "optB88-vdW": -1.51, "HSE06-D3(BJ)": -1.37, "ωB97M-V": -1.32, "spread": "0.36 eV (28%)"}, "vibrations": "calculated", "desorption": {"log10_prefactor_per_second_at_250_C": 20.6, "log10_rate_constant_per_second": {"r²SCAN+rVV10": [6.2, 9.0, 10.9], "rev-vdW-DF2": [8.0, 10.4, 12.0], "optB88-vdW": [3.7, 6.9, 9.1], "HSE06-D3(BJ)": [5.4, 8.3, 10.3], "ωB97M-V": [6.0, 8.8, 10.7], "spread": [4.3, 3.5, 2.9]}}}, "fastest_reaction_by_r²SCAN+rVV10_at_250_C": {"equation": "O–H* + HfCp(NMe₂)₃ → O–Hf(C₅H₅)(NMe₂)₂* + HNMe₂", "sort": "exchange of its NMe₂ with the face's O–H", "lengths_at_its_top_Å": {"O–H, parting": 1.85, "H–N, forming": 1.02, "Hf–O, forming": 2.92}, "reaction_energy_with_the_by_product_in_the_gas_eV": {"r²SCAN+rVV10": -1.74, "rev-vdW-DF2": -1.66, "optB88-vdW": -1.95, "HSE06-D3(BJ)": -1.9, "ωB97M-V": -1.85, "spread": "0.29 eV (17%)"}, "desorption_barrier_of_the_by_product_eV": {"r²SCAN+rVV10": 0.58, "rev-vdW-DF2": 0.46, "optB88-vdW": 0.57, "HSE06-D3(BJ)": 0.44, "ωB97M-V": 0.62, "spread": "0.18 eV (31%)"}, "vibrations": "calculated"}, "other_reactions": [{"equation": "O–H* + HfCp(NMe₂)₃ → O–Hf(NMe₂)₃* + CpH", "doubts": ["Some of these results are doubtful; see the notes after them."], "r²SCAN+rVV10": {"reaction_energy_with_the_by_product_in_the_gas_eV": -0.67}, "notes_on_the_results": {"doubts": ["Another proposed path, which might be lower, came to nothing in DFT."]}}], "notes_on_the_results": {"doubts": ["One of its paths starts from a minimum at about -1.8 eV in r²SCAN+rVV10, which lies below the bound molecule but wasn't counted as whole. A molecule that settles there is held more firmly, and may face higher barriers, than is given."]}}}, "inhibitor_on_the_clean_surfaces": {"Cu(111)": {"cell": "0.88 nm², 64 atoms before the gas, 4×4 k-points and 510 eV", "whole_molecule": {"held_by": "1 bond between its N and the face's Cu", "shortest_distances_Å": {"its N to the face's Cu": 2.1}, "bader_charge_of_the_bound_molecule_e": 0.06, "binding_energy_eV": {"r²SCAN+rVV10": -1.23, "rev-vdW-DF2": -1.0, "optB88-vdW": -1.09, "spread": "0.23 eV (19%)"}, "vibrations": "calculated", "desorption": {"log10_prefactor_per_second_at_250_C": 17.4, "log10_rate_constant_per_second": {"r²SCAN+rVV10": [3.8, 6.5, 8.2], "rev-vdW-DF2": [6.6, 8.7, 10.1], "optB88-vdW": [5.5, 7.8, 9.3], "spread": [2.8, 2.2, 1.9]}}}, "fastest_reaction_by_r²SCAN+rVV10_at_250_C": {"equation": "BuNH₂ → C₄H₁₀N* + H*, by C–H scission", "doubts": ["Some of these results are doubtful; see the notes after them."], "sort": "scission of one of its C–H bonds", "lengths_at_its_top_Å": {"C–H, parting": 2.03}, "bader_charge_of_the_gas's_atoms_at_its_end_e": -0.55, "reaction_energy_eV": {"r²SCAN+rVV10": -0.38, "rev-vdW-DF2": 0.02, "optB88-vdW": 0.02, "spread": "0.40 eV (105%)"}, "vibrations": "calculated", "log10_prefactor_per_second_at_250_C": 13.5, "notes_on_the_results": {"doubts": ["By r²SCAN+rVV10 at 250 °C its H could return within a second, so its rate holds only if that H is carried off.", "Its reaction energy is that of a lower form of the product, to which no way was calculated."]}}, "other_reactions": [{"equation": "BuNH₂ → C₄H₁₀N* + H*, by N–H scission", "doubts": ["Some of these results are doubtful; see the notes after them."], "r²SCAN+rVV10": {"reaction_energy_eV": -0.77}, "notes_on_the_results": {"doubts": ["Its reaction energy is that of a lower form of the product, to which no way was calculated."]}}]}, "SiO₂": {"cell": "1.45 nm², 101 atoms before the gas, 1×1 k-points and 540 eV", "whole_molecule": {"held_by": "1 hydrogen bond between its N and the face's H and 1 hydrogen bond between its H and the face's O", "shortest_distances_Å": {"its N to the face's H": 1.41, "its H to the face's O": 2.0}, "bader_charge_of_the_bound_molecule_e": 0.14, "binding_energy_eV": {"r²SCAN+rVV10": -1.31, "rev-vdW-DF2": -1.29, "optB88-vdW": -1.5, "HSE06-D3(BJ)": -1.35, "ωB97M-V": -1.23, "spread": "0.27 eV (21%)"}, "vibrations": "calculated", "desorption": {"log10_prefactor_per_second_at_250_C": 18.3, "log10_rate_constant_per_second": {"r²SCAN+rVV10": [3.4, 6.2, 8.2], "rev-vdW-DF2": [3.6, 6.5, 8.3], "optB88-vdW": [1.1, 4.4, 6.6], "HSE06-D3(BJ)": [2.9, 5.8, 7.8], "ωB97M-V": [4.3, 7.0, 8.8], "spread": [3.2, 2.6, 2.2]}}}, "fastest_reaction_by_r²SCAN+rVV10_at_250_C": {"equation": "OH* + BuNH₂ → C₄H₁₀N* + H₂O", "doubts": ["Some of these results are doubtful; see the notes after them."], "sort": "condensation of its N–H with the face's O–H group", "lengths_at_its_top_Å": {"N–H, parting": 1.24, "O–H, parting": 1.53, "Si–N, forming": 1.81, "H–O, forming": 1.24}, "reaction_energy_with_the_by_product_in_the_gas_eV": {"r²SCAN+rVV10": 0.26, "rev-vdW-DF2": 0.23, "optB88-vdW": 0.15, "HSE06-D3(BJ)": 0.19, "ωB97M-V": 0.23, "spread": "0.11 eV (42%)"}, "the_same_with_the_product_settled_to_a_lower_form_which_the_rates_do_not_use_eV": {"r²SCAN+rVV10": 0.15, "rev-vdW-DF2": 0.1, "optB88-vdW": -0.06, "HSE06-D3(BJ)": 0.05, "ωB97M-V": 0.1, "spread": "0.21 eV (140%)"}, "desorption_barrier_of_the_by_product_eV": {"r²SCAN+rVV10": 0.5, "rev-vdW-DF2": 0.47, "optB88-vdW": 0.53, "HSE06-D3(BJ)": 0.46, "ωB97M-V": 0.46, "spread": "0.07 eV (14%)"}, "vibrations": "calculated", "log10_prefactor_per_second_at_250_C": 12.5, "notes_on_the_results": {"doubts": ["Another proposed path, which might be lower, came to nothing in DFT."]}}, "other_reactions": [{"equation": "BuNH₂ → C₄H₁₀N* + H*, by N–H scission, opening one of the face's Si–O bonds", "r²SCAN+rVV10": {"reaction_energy_eV": -0.61}, "notes_on_the_results": {"doubts": ["At 250 °C its product mostly falls back."]}}]}}, "inhibitor_layers": {"Cu(111)": {"form": "a layer of C₄H₁₀N from BuNH₂, held by N–Cu bonds (BuNH₂ → C₄H₁₀N* + ½ H₂)", "molecules_in_the_cell": 9, "molecules_per_nm2": 6.1, "height_Å": 7.5, "bonds_to_the_face": {"N–Cu": {"for_each_molecule": 2.0, "mean_Å": 1.99}}, "share_of_the_face_hidden_from_above": 0.98, "widest_opening_from_above_Å": 0.4, "widest_opening_with_one_missing_Å": 3.3, "energy_of_adding_the_first_eV": {"r²SCAN+rVV10": -0.4, "rev-vdW-DF2": -0.15, "optB88-vdW": -0.24, "spread": "0.25 eV (62%)"}, "loss_by_heat": {"equation": "C₄H₁₀N* → C₄H₉N + H*", "reaction_energy_with_the_by_product_in_the_gas_eV": {"r²SCAN+rVV10": 1.55, "rev-vdW-DF2": 1.33, "optB88-vdW": 1.6, "spread": "0.27 eV (17%)"}, "vibrations": "calculated", "log10_rate_per_molecule_per_second": {"r²SCAN+rVV10": [1.4, 3.7, 5.2], "rev-vdW-DF2": [1.8, 4.0, 5.5], "optB88-vdW": [1.1, 3.5, 5.1], "spread": [0.7, 0.5, 0.4]}}, "loss_by_H₂O": {"equation": "C₄H₁₀N* + H₂O → BuNH₂ + OH*", "doubts": ["Where a top has no imaginary vibration, its softest one is taken as the reaction's.", "Some of these results are doubtful; see the notes after them."], "reaction_energy_with_the_by_product_in_the_gas_eV": {"r²SCAN+rVV10": 0.33, "rev-vdW-DF2": 0.31, "optB88-vdW": 0.5, "spread": "0.19 eV (58%)"}, "vibrations": "calculated", "log10_rate_per_molecule_per_second": {"r²SCAN+rVV10": [-2.1, -1.4, -1.0], "rev-vdW-DF2": [-3.6, -2.6, -2.0], "optB88-vdW": [-3.1, -2.3, -1.6], "spread": [1.5, 1.2, 1.0]}, "notes_on_the_results": {"doubts": ["Its top has no imaginary vibration among the atoms that were moved, so it's very flat, or needs more of the face to move.", "This is of H₂O's binding. No bound state of the whole molecule was found."]}}, "notes_on_the_results": {"doubts": ["At 200 °C, with the inhibitor at 100 Pa and what it gives off at 0.1 Pa, this layer's free energy is about 1.3 eV a cell above that of the clean face, by r²SCAN+rVV10 and a lone molecule's thermal terms. So it would fill only with more of the inhibitor, or less of that gas."]}}, "SiO₂": {"form": "a layer of C₄H₁₀N from BuNH₂, held by N–Si bonds, in place of some of the face's OH (BuNH₂ + OH* → C₄H₁₀N* + H₂O)", "molecules_in_the_cell": 5, "molecules_per_nm2": 3.4, "height_Å": 3.7, "bonds_to_the_face": {"N–Si": {"for_each_molecule": 1.0, "mean_Å": 1.7}}, "hydrogen_bonds": {"the face's O–H to its N": {"for_each_molecule": 0.2, "mean_Å": 1.83}, "its N–H to the face's O": {"for_each_molecule": 0.2, "mean_Å": 1.93}}, "share_of_the_face_hidden_from_above": 0.85, "widest_opening_from_above_Å": 2.6, "widest_opening_with_one_missing_Å": 2.5, "face's_protons_left_in_the_cell": {"O–H": 1}, "energy_of_adding_the_first_eV": {"r²SCAN+rVV10": 0.05, "rev-vdW-DF2": -0.01, "optB88-vdW": -0.16, "HSE06-D3(BJ)": -0.09, "ωB97M-V": -0.04, "spread": "0.21 eV"}, "notes_on_the_results": {"doubts": ["By r²SCAN+rVV10 this form wouldn't be taken up in 100 s at 100 Pa and then stay for a second, between 100 and 300 °C, so the layer may not form.", "At 200 °C, with the inhibitor at 100 Pa and what it gives off at 0.1 Pa, this layer's free energy is about 0.4 eV a cell above that of a layer of 1 molecule, by r²SCAN+rVV10 and a lone molecule's thermal terms. So it would fill only with more of the inhibitor, or less of that gas."]}}}, "precursor_on_a_full_layer": {"Cu(111)": {"note": "These take the layer as given, though r²SCAN+rVV10 doesn't show it to stay at 150 or 250 or 350 °C.", "cell": "1.48 nm², with 243 atoms in the slab and its layer, 2×2 k-points and a cutoff of 510 eV", "not_searched": ["The clean face's reaction HfCp(NMe₂)₃ → Hf(NMe₂)₃* + C₅H₅* wasn't searched here."], "whole_molecule": {"held_by": "no bond or hydrogen bond, going by distances", "shortest_distances_Å": {"its H to an inhibitor's H": 2.28}, "height_of_its_Hf_above_the_undisturbed_layer's_highest_heavy_atom_Å": 4.5, "bader_charge_of_the_bound_molecule_e": 0.0, "binding_energy_eV": {"r²SCAN+rVV10": -0.48, "rev-vdW-DF2": -0.42, "optB88-vdW": -0.66, "spread": "0.24 eV (50%)"}, "vibrations": "estimated", "desorption": {"log10_rate_constant_per_second": {"r²SCAN+rVV10": ["at once", "at once", "at once"], "rev-vdW-DF2": ["at once", "at once", "at once"], "optB88-vdW": [12.5, "at once", "at once"]}}}}, "SiO₂": "It wasn't calculated, since this layer isn't shown to stay at any of these temperatures, by any of the methods."}, "precursor_on_a_layer_with_one_molecule_missing": {"Cu(111)": {"note": "These take the layer as given, though r²SCAN+rVV10 doesn't show it to stay at 150 or 250 or 350 °C.", "cell": "1.48 nm², with 228 atoms in the slab and its layer, 2×2 k-points and a cutoff of 510 eV", "not_searched": ["The clean face's reaction HfCp(NMe₂)₃ → Hf(NMe₂)₃* + C₅H₅* wasn't searched here."], "whole_molecule": {"held_by": "no bond or hydrogen bond, going by distances", "shortest_distances_Å": {"its H to an inhibitor's H": 2.19}, "height_of_its_Hf_above_the_undisturbed_layer's_highest_heavy_atom_Å": 3.4, "bader_charge_of_the_bound_molecule_e": 0.0, "binding_energy_eV": {"r²SCAN+rVV10": -0.56, "rev-vdW-DF2": -0.49, "optB88-vdW": -0.78, "spread": "0.29 eV (52%)"}, "vibrations": "estimated", "desorption": {"log10_rate_constant_per_second": {"r²SCAN+rVV10": ["at once", "at once", "at once"], "rev-vdW-DF2": ["at once", "at once", "at once"], "optB88-vdW": [11.2, 12.7, "at once"]}}}, "fastest_reaction_by_r²SCAN+rVV10_at_250_C": {"equation": "HfCp(NMe₂)₃ → C₁₁H₂₂HfN₃* + H*, by C–H scission", "doubts": ["Its way in between the inhibitors wasn't followed all the way from the gas, and may have a higher point.", "Some of these results are doubtful; see the notes after them."], "sort": "scission of one of its C–H bonds", "lengths_at_its_top_Å": {"C–H, parting": 2.33}, "reaction_energy_eV": {"r²SCAN+rVV10": 1.7, "rev-vdW-DF2": 1.57, "optB88-vdW": 1.1, "spread": "0.60 eV (35%)"}, "vibrations": "estimated", "log10_prefactor_per_second_at_250_C": 12.5, "notes_on_the_results": {"doubts": ["By r²SCAN+rVV10 at 250 °C its H could return within a second, so its rate holds only if that H is carried off.", "Its saddle wasn't followed down to the reactants and the products.", "Its product has a HfC₁₁H₂₂N₃ with no bond to the face or the layer. Whether that would stay wasn't calculated.", "The search drew one of the face's own Cu atoms 2.1 Å up, and the energies include that. No barrier to that was calculated.", "The search drew one of the face's own Cu atoms 2.1 Å up in the products, and the energies include that. No barrier to that was calculated."]}}}, "SiO₂": "It wasn't calculated, since this layer isn't shown to stay at any of these temperatures, by any of the methods."}, "comparison": {"about": "These are calculated steps on ideal slabs, and no forecast of whether or where a film grows, even where the methods agree. A rule that we built on such steps called 22 of 50 published cases of selective deposition rightly (44%), where always saying “no selectivity” gets 25. What follows comes from the same states as the rates above. The precursor's uptake is how often an empty site gains it for at least a second. Where the bound molecule stays that long, every collision is assumed to count, less any that a calculated saddle before that state turns back. Otherwise it's the collisions times the chance of its likeliest reaction that leaves its central atom there. It has a range where a product can fall back or carry that atom off, or where the whole molecule, if it ignored its neighbours, would fill most sites but leaves within a second, as the further step that uses that state up takes a second or no time. Where r²SCAN+rVV10 has a by-product leave within that second, its calculated exit is the further step, and gives no range. By our own criterion the inhibitor stays where a lone molecule takes the layer's form within 100 s at 100 Pa, and then can't return to the gas within a second. A form that loses an H to a metal, or an acidic one to a bare metallic nitride's N or a metal's adsorbed O (whose hop to the metal is assumed), stays instead unless it's over 0.2 eV uphill in free energy, with that H adsorbed or gone as H₂ at 0.1 Pa, and always where we lack the H's energy. The layer is then taken to be complete, unless heat removes one of its molecules, or takes one over the top of a scission on a metal (other than a β hydrogen's), within a second, which may only thin it, and the precursor then has no rate. Nor has it where a form that wouldn't last crosses such a top, or loses one of two fragments other than H, sooner than it returns to the gas. Otherwise, where no form stays the surface is taken to be clean, though a few molecules may still break there, and where only another form does, whose layer wasn't calculated, the precursor has no rate. A layer is full by our own cut-off on what a further molecule gains, and a missing molecule's site is as it was before the inhibitor came. Further bonds, cross-links and reactions of a molecule's leftover ligands are left out, and only a few sorts of loss were searched. A form that has given off a by-product is assumed not to return, though on a hydroxylated oxide it might, by taking a neighbouring OH's proton.", "the_inhibitor's_fate": {"Cu(111)": {"r²SCAN+rVV10": ["reacts too slowly to stay", "thins or decomposes", "doesn't stay"], "rev-vdW-DF2": ["doesn't stay", "doesn't stay", "doesn't stay"], "optB88-vdW": ["reacts too slowly to stay", "doesn't stay", "doesn't stay"]}, "SiO₂": {"r²SCAN+rVV10": ["reacts too slowly to stay", "reacts too slowly to stay", "reacts too slowly to stay"], "rev-vdW-DF2": ["reacts too slowly to stay", "reacts too slowly to stay", "reacts too slowly to stay"], "optB88-vdW": ["reacts too slowly to stay", "reacts too slowly to stay", "reacts too slowly to stay"], "HSE06-D3(BJ)": ["reacts too slowly to stay", "reacts too slowly to stay", "reacts too slowly to stay"], "ωB97M-V": ["reacts too slowly to stay", "reacts too slowly to stay", "reacts too slowly to stay"]}}, "log10_of_the_precursor's_uptake_on_Cu(111)_over_that_on_SiO₂": {"without the inhibitor": {"r²SCAN+rVV10": [0.0, -0.1, -0.8], "rev-vdW-DF2": [-1.6, -2.5, -3.1], "optB88-vdW": [-0.1, -0.8, -1.6], "spread": [1.6, 2.4, 2.3]}}, "at_250_C": {"the inhibitor": "By r²SCAN+rVV10, on Cu(111) the inhibitor thins or decomposes, and on SiO₂ it reacts too slowly to stay. On Cu(111) the layer's form lasts only if the H that it loses is carried off. On Cu(111) heat removes a better-held molecule of the layer in about 10^-4 s (C₄H₁₀N* → C₄H₉N + H*, +1.6 eV). What that leaves can differ from the calculated gap. On Cu(111) H₂O removes a better-held molecule of the layer in very roughly 10^1 s (C₄H₁₀N* + H₂O → BuNH₂ + OH*, +0.3 eV). What that leaves can differ from the calculated gap. On SiO₂ the inhibitor would react in about 10^4.1 s, so a longer dose or a slightly lower barrier would leave some of it. By rev-vdW-DF2 and optB88-vdW, on Cu(111) it doesn't stay.", "without the inhibitor": "By r²SCAN+rVV10, on Cu(111) the precursor is taken up by reacting (HfCp(NMe₂)₃ → C₁₁H₂₂HfN₃* + H*, by C–H scission), at about 10^4 s⁻¹. On Cu(111) that holds only if the H that it loses doesn't return, which is unlikely unless it reacts further, as the step is uphill in free energy even with that H gone as H₂. On SiO₂ the precursor is taken up by reacting (O–H* + HfCp(NMe₂)₃ → O–Hf(C₅H₅)(NMe₂)₂* + HNMe₂), at about 10^4 s⁻¹. Its calculated uptake is within tenfold on the two by r²SCAN+rVV10 and optB88-vdW, but at least tenfold faster on SiO₂ by rev-vdW-DF2. It's over 1 s⁻¹ on both by all 3 methods."}}, "run_times": {"about": "Measured hours of all the calculations that this pair draws on, most of which other records share. A card is a GPU.", "programs": ["dft", "dft", "PET-MAD-S 1.6.0", "dft-python", "simple-dftd3 1.7"], "r²SCAN+rVV10": {"core_hours": 2938.57, "card_hours": 0.39}, "rev-vdW-DF2": {"core_hours": 351.52}, "optB88-vdW": {"core_hours": 402.74}, "HSE06-D3(BJ)": {"core_hours": 3.81, "card_hours": 0.17}, "ωB97M-V": {"core_hours": 37.22, "card_hours": 0.27}, "searches, and other runs": {"core_hours": 1123.54, "card_hours": 0.34}}}